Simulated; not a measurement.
{"formula": "Mg4Sb2O", "space_group": "I4/mmm", "property": "band gap", "method": {"name": "HSE06, without phonons or spin–orbit coupling, but for the values that name the coupling", "program": "dft", "known_error": "In our tests on 27 semiconductors to which it gave under 1 eV, HSE06 missed the measured gap by 0.2 eV on average."}, "notes": ["HSE06's band edges were sought on its k-mesh, at points where the ground state's bands lie at or near their edges, and where its own levels pointed to a narrower gap. So a place that symmetry doesn't fix is usually taken from those bands, and is only rough.", "The change that spin–orbit coupling makes to the gap is from HSE06 made self-consistent with it.", "Coordinates of k are in the reciprocal axes of the conventional cell."], "structure": {"cell": {"a": 4.317, "c": 14.433}, "sites": [["Mg", "4c", 0, 0.5, 0], ["Mg", "4e", 0, 0, 0.1559], ["Sb", "4e", 0, 0, 0.356], ["O", "2a", 0, 0, 0]], "relaxed_in": "r²SCAN", "starting_structure": "a calculated one from the Alexandria database"}, "values": {"band_gap_eV": 0.69, "gap_type": "indirect", "valence_top_at": "near k = (0.18, 0.18, 0)", "conduction_bottom_at": "zone-boundary point k = (0.5, 0.5, 0)", "least_direct_gap_eV": 1.4, "least_direct_gap_at": "zone-boundary point k = (0, 0, 1)", "band_gap_with_spin_orbit_eV": 0.68, "least_direct_gap_with_spin_orbit_eV": 1.2}, "ground_state": {"method": "r²SCAN", "program": "dft", "energy_above_hull_meV_per_atom": 102, "band_gap_eV": 0.61, "band_gap_with_spin_orbit_eV": 0.6, "magnetic_order": "none"}, "run_times": {"this_property": ["HSE06 single point with band energies, 2 runs (7 atoms): 5 s (32 k-points, bands at 1 k-point) and 14 s (147 k-points, bands at 5 k-points) on 16 vCPUs (AMD EPYC).", "HSE06+SOC single point with band energies (7 atoms, 32 k-points, bands at 1 k-point): 21 s on 16 vCPUs (AMD EPYC).", "Together these used 11 vCPU-minutes."]}}